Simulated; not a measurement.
{"formula": "La2Au4GeSi3", "space_group": "P-4m2", "property": "surface energy and work function", "of": {"face": "(1 1 2)", "termination": "AuSi, with La2Au2GeSi at 0.65 Å beneath it as cut"}, "method": {"name": "r²SCAN on a slab", "program": "dft", "known_error": "In our r²SCAN tests, work functions were 0.2 eV too low on average and up to 0.7 (37 faces of 16 crystals), and five elements' mean surface energies within 21% of measurement; compounds' are untested."}, "notes": ["The surface stress is rough: in our test on one face of a metal, it went from 0.8 to 1.9 N/m with the mesh and the thickness.", "The slab is bare and stoichiometric. A learned potential (PET-OMat) chose its cut and starting positions, from which r²SCAN relaxed it. A reconstruction may have been missed, and no other thickness was tried.", "The values leave out spin–orbit coupling."], "values": {"surface_energy_J_per_m2": 0.92, "work_function_eV": 3.98, "tensile_surface_stress_averaged_over_directions_N_per_m": 1.8, "outer_atoms_move_out_from_slab_middle_A": {"Au": -0.34, "Si": -0.09}}, "structure": {"cell": {"a": 4.44, "c": 10.182}, "sites": [["La", "2g", 0, 0.5, 0.2496], ["Au", "1a", 0, 0, 0], ["Au", "1b", 0.5, 0.5, 0], ["Au", "2g", 0, 0.5, 0.6291], ["Ge", "1c", 0.5, 0.5, 0.5], ["Si", "1d", 0, 0, 0.5], ["Si", "2g", 0, 0.5, 0.8706]], "relaxed_in": "r²SCAN", "starting_structure": "a calculated one from the Alexandria database", "slab": {"atoms": 40, "thickness_A": 10.7, "surface_cell": {"a": 6.28, "b": 11.96, "gamma": 90.0}}}, "ground_state": {"method": "r²SCAN", "program": "dft", "energy_above_hull_meV_per_atom": 20, "magnetic_order": "none"}, "notes_on_the_results": {"notes": ["The cut breaks 10.6 La–Au (3.37 Å), 8.0 Au–Si (2.58 Å), 8.0 La–Si (3.37 to 3.38 Å), 2.7 Au–Au (3.14 Å), 2.7 Au–Ge (2.58 Å) and 2.7 La–Ge (3.38 Å) bonds per nm², besides 2.7 Ge–Si (3.14 Å) contacts, for the two new faces together."]}, "run_times": {"this_property": ["The learned potential PET-OMat, first guess at the structure, which DFT may not use (10 atoms): 11 s on 4 vCPUs (AMD EPYC).", "The learned potential PET-OMat, screening and relaxations of candidate slabs, 3 runs (at most 112 atoms): from 44 s (1 face) to 6.3 min (13 faces) on 16 vCPUs (AMD EPYC), summing to 7.8 min.", "r²SCAN relaxation in a fixed cell, 5 runs (cell with vacuum): from 33 s (20 atoms, 81 k-points, 4 steps) to 2.2 min (40 atoms, 36 k-points, 5 steps) on 16 vCPUs, summing to 7.9 min.", "r²SCAN single point, 9 runs: from 13 s (10 atoms, 1,183 k-points) to 74 s (40 atoms, 81 k-points, cell with vacuum) on 16 vCPUs, summing to 6.6 min.", "Together these used 6.0 vCPU-hours.", "These runs were for 5 cuts of its faces together."]}}